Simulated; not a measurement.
{"material": "amorphous SiO₂/largely crystalline HfO₂ with an oxide layer of 75% Cs and 25% Ga", "family": "dipole layers between amorphous silica and largely crystalline hafnia", "design": {"dopant": "Ga", "codopant": "Cs", "share": 75}, "added_cations_1e14_per_cm2": {"Cs": 5.44, "Ga": 1.81}, "method": "Learned potentials made this structure. NEP89 quenched the two films, and PET-MAD relaxed them, and then, with every mass set to 25 u, melted the middle of the stack at 5000 K, held it at 3200 K for 4.5 ps, cooled it to 1400 K in 9 ps and then to 100 K, and relaxed it. r²SCAN at 500 eV (PAW, Γ point, dipole correction) then relaxed it for up to 12 steps, towards 0.12 eV/Å. Atoms tagged 0 stayed where the potentials put them, and those tagged 2 moved as one body. The undoped stacks' and crystalline oxides' values were calculated beforehand in the DFT code, with the same PAW files. A threshold shift is the vacuum step of a blank, which is the same stack with a layer of HfO₂, less this stack's.", "check_against_measurements": "This method missed its check: for six elements, differences between mean shifts were 0.32 V off, where 0.25 was allowed and predicting no change gives 0.44. That supports a large change's direction, and not its size. The other quantities are unchecked. No measured shift was compared for Cs. No measured shift was compared for Ga.", "limits": "There is no silicon channel, gate metal or fixed charge, and the layer was put at the interface by hand. The potentials have no explicit long-range electrostatics. PET-MAD's energies favour large dipoles more than r²SCAN's do, so it probably exaggerates differences between layers. The slab's free faces can set its gap. The melt's height is fixed by an assumed volume for each oxide, which the added thickness mostly repeats.", "note": "This is one small glass. Its step scatters from glass to glass by 0.6 to 1.2 V, depending on the layer, so only the mean of many is a prediction. A state's shares are as the DFT code divides it among the atoms, and another division would give other shares.", "zero_of_the_shifts": "The blank only adds HfO₂ to HfO₂, which should shift nothing, yet its vacuum step lies 0.26 ± 0.05 V from that of the stack with no layer, for an unknown cause. So the zero of these shifts is unsure by about that much, and those from the blank were mostly more negative than the measured ones.", "threshold_shift_of_all_cells_V": {"mean": -1.679, "standard_error": 0.126, "cells": 123, "mean_from_the_stack_with_no_layer": -1.419}, "r2SCAN": {"vacuum_step_hafnia_less_silica_eV": 3.242, "slab_gap_eV": 0.767, "highest_filled_state_shares": {"O": 0.95, "Si": 0.0, "Hf": 0.04, "Cs": 0.0, "Ga": 0.0}, "lowest_empty_state_shares": {"O": 0.64, "Si": 0.34, "Hf": 0.0, "Cs": 0.02, "Ga": 0.0}, "threshold_shift_V": -3.976, "largest_force_left_eV_per_angstrom": 1.107, "dopants": {"Cs": {"effective_coordination_number": 4.89, "oxygen_bond_angstrom": 3.009, "share_of_its_oxygens_on_Si": 0.32, "share_of_its_oxygens_on_Hf": 0.68}, "Ga": {"effective_coordination_number": 3.94, "oxygen_bond_angstrom": 1.858, "share_of_its_oxygens_on_Si": 0.12, "share_of_its_oxygens_on_Hf": 0.88}}, "Si_O_Si_bridges": 47, "oxygens_on_one_Si": 2, "O_O_bonds": 0}, "structure_from_the_learned_potentials": {"cell_angstrom": [10.5, 10.5, 30.0], "elements": "O O Si O O O O O O O Si O O O Si Si O O Si Si O O Si Si O O Si O Si Si O Si Si Si Si Si O Si Si O Si O Si O O O O O Si O O O O O O Si O O O O O O O Si O O Si O O O O O O Hf Hf Hf O O O Hf O O O O O Hf O O O Hf Hf Hf O O O Hf O O O O O Hf O O O O O O O Hf O O O O Hf O Hf O O Hf Hf O O O Hf O O O O O Hf O Hf Hf Hf Hf O Hf O O O Hf O Hf O O O O Cs Cs O Cs Cs O Cs Ga Ga Cs", "tags": "10100010110100101111011010000011100011111111101011110000100000100001011122112221211122111112122221211212212122121111121221112222222111121112222111111111111111", "positions_angstrom": [[8.519, 8.545, 10.069], [10.096, 2.97, 6.064], [0.989, 9.591, 11.174], [10.276, 7.886, 8.187], [8.275, 9.634, 7.544], [0.673, 5.413, 7.305], [7.888, 3.879, 10.401], [6.567, 9.819, 5.399], [1.243, 6.339, 9.744], [0.001, 8.295, 11.582], [7.968, 6.648, 6.413], [5.864, 5.787, 12.92], [10.433, 0.871, 7.608], [6.603, 4.826, 8.405], [6.384, 6.976, 11.935], [10.237, 1.318, 6.054], [4.09, 3.745, 13.197], [8.483, 4.438, 14.586], [8.101, 2.96, 14.099], [2.422, 5.523, 10.467], [8.426, 7.992, 5.557], [3.265, 2.446, 11.122], [5.571, 4.184, 12.607], [3.906, 7.888, 7.963], [3.528, 6.592, 10.934], [9.047, 0.356, 5.429], [1.273, 0.52, 8.439], [5.052, 3.951, 6.583], [8.095, 9.594, 5.931], [8.754, 8.41, 8.495], [5.451, 4.091, 10.943], [3.831, 8.175, 10.965], [3.062, 2.789, 9.552], [2.573, 0.771, 5.899], [4.541, 2.48, 7.034], [5.128, 10.182, 6.064], [2.54, 9.06, 11.55], [0.116, 2.129, 12.208], [9.147, 7.421, 11.124], [7.954, 7.428, 12.279], [6.596, 4.793, 10.008], [5.263, 8.206, 11.817], [2.739, 3.378, 12.365], [2.857, 4.388, 9.398], [2.05, 4.768, 11.847], [2.347, 10.496, 7.335], [6.719, 3.203, 13.104], [4.578, 6.407, 7.814], [9.442, 4.192, 10.068], [10.41, 3.177, 10.915], [6.576, 6.35, 10.451], [9.28, 2.295, 13.044], [7.896, 7.128, 7.982], [5.435, 1.147, 6.746], [3.135, 2.264, 6.238], [9.962, 4.317, 7.026], [7.795, 1.794, 15.118], [4.354, 2.448, 8.64], [2.32, 7.533, 7.724], [6.473, 6.124, 6.056], [8.878, 5.3, 6.303], [1.109, 0.936, 5.218], [4.118, 8.609, 9.428], [0.96, 6.769, 8.199], [9.624, 3.639, 8.473], [4.681, 8.892, 6.949], [5.628, 5.337, 7.206], [1.806, 1.902, 9.085], [3.78, 10.468, 5.14], [9.434, 5.865, 10.574], [1.488, 2.576, 13.02], [1.001, 9.9, 9.58], [5.774, 5.512, 22.85], [7.028, 2.01, 24.431], [8.466, 3.557, 19.299], [5.846, 1.942, 20.686], [8.497, 5.514, 23.036], [5.774, 2.01, 22.849], [5.736, 0.261, 24.806], [1.604, 5.668, 17.43], [5.735, 7.266, 24.805], [1.833, 0.309, 20.95], [2.389, 10.221, 17.581], [0.346, 7.435, 17.789], [0.482, 3.762, 24.797], [9.613, 7.262, 23.324], [7.55, 9.141, 18.77], [10.167, 7.282, 21.11], [7.021, 3.87, 20.632], [3.249, 0.222, 19.413], [8.493, 0.259, 19.618], [7.031, 9.008, 24.431], [9.803, 0.302, 21.235], [3.249, 2.013, 23.045], [5.777, 9.007, 22.848], [9.611, 3.762, 23.323], [0.482, 0.261, 24.798], [4.776, 7.295, 21.227], [8.498, 9.011, 23.037], [4.538, 3.694, 21.242], [7.099, 6.983, 19.97], [4.361, 7.265, 23.335], [9.954, 9.303, 19.176], [8.178, 7.26, 24.854], [2.923, 3.762, 24.857], [4.759, 5.102, 19.1], [5.735, 3.764, 24.806], [1.776, 3.743, 20.99], [8.176, 3.762, 24.85], [1.773, 9.011, 24.431], [9.753, 3.692, 21.162], [0.481, 7.262, 24.798], [2.255, 8.638, 19.693], [7.92, 4.041, 17.474], [5.781, 5.557, 20.676], [2.651, 7.19, 16.689], [0.722, 2.016, 20.681], [0.524, 5.506, 22.841], [9.513, 5.436, 19.229], [1.775, 5.51, 24.43], [7.03, 5.512, 24.431], [1.89, 5.607, 19.409], [7.058, 0.093, 20.973], [7.243, 1.821, 19.112], [9.612, 0.263, 23.325], [3.246, 9.014, 23.045], [2.922, 0.262, 24.86], [3.247, 5.514, 23.044], [0.521, 2.01, 22.843], [8.178, 0.26, 24.852], [4.362, 0.263, 23.336], [9.784, 1.955, 19.167], [8.925, 7.453, 18.718], [0.676, 9.124, 20.754], [5.945, 8.879, 20.438], [4.363, 3.764, 23.334], [4.812, 9.421, 18.982], [3.222, 3.757, 19.465], [4.55, 0.292, 21.204], [0.523, 9.007, 22.843], [8.494, 2.011, 23.037], [1.775, 2.011, 24.429], [2.921, 7.262, 24.858], [0.425, 5.358, 20.729], [0.446, 0.504, 11.844], [4.488, 1.996, 19.214], [8.381, 6.859, 16.862], [0.184, 4.959, 16.258], [5.4, 6.778, 17.001], [6.688, 0.892, 10.188], [2.82, 4.098, 17.449], [7.581, 9.691, 15.867], [0.796, 1.922, 16.487], [2.033, 2.029, 19.141], [0.485, 7.331, 14.582], [1.922, 8.496, 17.847], [8.859, 5.097, 16.346], [5.418, 2.646, 16.604]]}, "structure_after_r2SCAN": {"cell_angstrom": [10.5, 10.5, 30.0], "elements": "O O Si O O O O O O O Si O O O Si Si O O Si Si O O Si Si O O Si O Si Si O Si Si Si Si Si O Si Si O Si O Si O O O O O Si O O O O O O Si O O O O O O O Si O O Si O O O O O O Hf Hf Hf O O O Hf O O O O O Hf O O O Hf Hf Hf O O O Hf O O O O O Hf O O O O O O O Hf O O O O Hf O Hf O O Hf Hf O O O Hf O O O O O Hf O Hf Hf Hf Hf O Hf O O O Hf O Hf O O O O Cs Cs O Cs Cs O Cs Ga Ga Cs", "tags": "10100010110100101111011010000011100011111111101011110000100000100001011122112221211122111112122221211212212122121111121221112222222111121112222111111111111111", "positions_angstrom": [[8.542, 8.513, 10.067], [10.096, 2.97, 6.064], [1.002, 9.572, 11.187], [10.276, 7.886, 8.187], [8.275, 9.634, 7.544], [0.673, 5.413, 7.305], [7.869, 3.868, 10.403], [6.567, 9.819, 5.399], [1.248, 6.335, 9.734], [0.014, 8.274, 11.575], [7.968, 6.648, 6.413], [5.845, 5.779, 12.913], [10.433, 0.871, 7.608], [6.603, 4.826, 8.405], [6.378, 6.942, 11.918], [10.237, 1.318, 6.054], [4.026, 3.769, 13.197], [8.379, 3.899, 14.898], [7.952, 2.604, 14.08], [2.421, 5.509, 10.463], [8.426, 7.992, 5.557], [3.2, 2.452, 11.137], [5.512, 4.181, 12.608], [3.906, 7.888, 7.963], [3.53, 6.573, 10.922], [9.047, 0.356, 5.429], [1.273, 0.52, 8.439], [5.052, 3.951, 6.583], [8.095, 9.594, 5.931], [8.754, 8.41, 8.495], [5.416, 4.08, 10.946], [3.833, 8.152, 10.968], [3.07, 2.779, 9.564], [2.573, 0.771, 5.899], [4.541, 2.48, 7.034], [5.128, 10.182, 6.064], [2.559, 9.052, 11.532], [0.074, 2.087, 12.234], [9.172, 7.389, 11.128], [7.95, 7.383, 12.256], [6.569, 4.754, 10.012], [5.276, 8.198, 11.8], [2.673, 3.377, 12.387], [2.838, 4.373, 9.388], [2.0, 4.762, 11.825], [2.347, 10.496, 7.335], [6.632, 3.185, 13.109], [4.578, 6.407, 7.814], [9.418, 4.16, 10.083], [10.38, 3.137, 10.916], [6.554, 6.317, 10.438], [9.12, 2.147, 12.898], [7.896, 7.128, 7.982], [5.435, 1.147, 6.746], [3.135, 2.264, 6.238], [9.962, 4.317, 7.026], [7.537, 1.215, 14.641], [4.354, 2.448, 8.64], [2.32, 7.533, 7.724], [6.473, 6.124, 6.056], [8.878, 5.3, 6.303], [1.109, 0.936, 5.218], [4.103, 8.591, 9.424], [0.96, 6.769, 8.199], [9.624, 3.639, 8.473], [4.681, 8.892, 6.949], [5.628, 5.337, 7.206], [1.819, 1.903, 9.051], [3.78, 10.468, 5.14], [9.445, 5.833, 10.566], [1.413, 2.594, 13.041], [1.006, 9.91, 9.585], [6.049, 4.408, 23.047], [7.304, 0.906, 24.628], [8.793, 2.426, 19.503], [6.132, 0.889, 20.863], [8.772, 4.41, 23.234], [6.05, 0.906, 23.046], [6.012, -0.843, 25.003], [1.811, 4.592, 17.583], [6.01, 6.163, 25.003], [2.14, -0.788, 21.157], [2.776, 9.098, 17.721], [0.631, 6.342, 18.064], [0.757, 2.658, 24.995], [9.888, 6.158, 23.522], [7.796, 8.023, 19.24], [10.429, 6.186, 21.213], [7.292, 2.757, 20.768], [3.541, -0.847, 19.624], [8.792, -0.834, 19.936], [7.306, 7.905, 24.628], [10.133, -0.802, 21.46], [3.524, 0.909, 23.243], [6.052, 7.903, 23.045], [9.887, 2.658, 23.52], [0.758, -0.842, 24.996], [5.062, 6.213, 21.404], [8.774, 7.907, 23.235], [4.809, 2.591, 21.394], [7.455, 5.778, 20.262], [4.636, 6.161, 23.533], [10.257, 8.248, 19.385], [8.454, 6.156, 25.052], [3.199, 2.658, 25.055], [5.052, 4.037, 19.245], [6.011, 2.66, 25.004], [2.076, 2.656, 21.186], [8.451, 2.658, 25.047], [2.049, 7.907, 24.628], [10.046, 2.588, 21.341], [0.757, 6.158, 24.996], [2.564, 7.57, 19.878], [8.384, 2.757, 17.588], [6.05, 4.463, 20.881], [2.874, 6.091, 16.834], [1.028, 0.921, 20.916], [0.8, 4.402, 23.039], [9.878, 4.265, 19.364], [2.05, 4.406, 24.627], [7.306, 4.408, 24.628], [2.196, 4.512, 19.58], [7.356, -0.897, 21.295], [7.557, 0.683, 19.301], [9.887, -0.841, 23.522], [3.522, 7.911, 23.243], [3.198, -0.841, 25.058], [3.522, 4.41, 23.241], [0.797, 0.906, 23.041], [8.453, -0.843, 25.05], [4.638, -0.841, 23.534], [10.102, 0.828, 19.392], [9.213, 6.366, 19.119], [0.987, 8.036, 20.966], [6.191, 7.886, 20.791], [4.638, 2.661, 23.531], [5.152, 8.388, 19.22], [3.49, 2.693, 19.645], [4.842, -0.829, 21.375], [0.799, 7.903, 23.041], [8.77, 0.907, 23.234], [2.051, 0.908, 24.627], [3.196, 6.158, 25.056], [0.738, 4.248, 20.917], [0.465, 0.482, 11.848], [4.831, 0.897, 19.307], [8.576, 5.808, 17.303], [0.375, 4.03, 16.32], [5.666, 6.234, 17.488], [6.961, 0.372, 11.876], [2.97, 2.976, 17.607], [6.386, 9.743, 17.09], [1.088, 0.832, 16.82], [2.347, 0.929, 19.363], [0.162, 6.732, 15.214], [2.204, 7.399, 18.054], [9.088, 4.138, 16.664], [5.64, 2.45, 16.71]]}, "run_times": ["melt and quench of 2 cells with the learned potential PET-MAD, 64 runs (158 atoms): 3,193 to 6,081 s each on 4 vCPUs (AMD EPYC).", "r²SCAN relaxation, 125 runs (158 atoms): 126 to 1,366 s each on 16 vCPUs (AMD EPYC, Intel Xeon).", "HSE06 single point, 4 runs (158 atoms): 643 to 978 s each on 16 vCPUs (AMD EPYC, Intel Xeon)."]}